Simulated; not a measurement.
{"formula": "Ti2Rh3", "space_group": "I4/mmm", "property": "orbital make-up of the electronic states", "method": {"name": "r²SCAN, with Löwdin's projections of the states", "program": "our DFT code", "known_error": "In our tests on 61 crystals, our DFT code and VASP agreed within 0.05 eV on a centre and 1 point on a share nine times in ten, but another choice of orbitals often changes a share by 10 to 60% of itself, and typically moves a centre by 0.1 eV, or by 0.3 for an early metal's d and 0.7 for a metal's p."}, "notes": ["Our DFT code projects the states on free atoms' orbitals, made orthogonal by Löwdin's method, and our own script averages over energy, so counts and shares are approximate.", "A shell's centre is the mean energy of the middle 80% of its filled states, over all its element's atoms, and its marks are the means around their 10% and 90% points. Its count includes its share of the bonds, so a formally empty shell has one too.", "Energies are from the Fermi level, and states are counted down to −12 eV, or −17 for Ti 3d. A shell may have gaps between its marks, so its centre is a mean and needn't be a level. Weight in a distant band can pull a mark far out, and the centre too.", "Densities of states are of both spins, and are converged to about 5%, except beside narrow peaks and in dips. Those at the Fermi level are averaged over about 0.1 eV, so beside a steep edge they take in its tail.", "The rest of the states lies in shells that aren't named, such as most elements' outer s, or in no orbital, as between the atoms. Most metals' empty p shells aren't projected on, so their neighbours' counts and shares take in part of that weight."], "values": {"filled_shells": {"Ti 3d": {"electrons_per_atom": 2.7, "centre_eV": -2.83, "lower_mark_eV": -4.7, "upper_mark_eV": -0.6}, "Rh 4d": {"electrons_per_atom": 8.3, "centre_eV": -3.05, "lower_mark_eV": -4.7, "upper_mark_eV": -1.1}}, "states_at_the_fermi_level_per_eV_per_atom": 0.75, "mean_states_per_eV_per_atom_in_ranges_from_the_fermi_level": {"−1.5 to 0 eV": 0.79, "−0.3 to 0 eV": 0.73, "0 to 0.3 eV": 0.59, "0 to 1.5 eV": 1.0}, "shares_at_the_fermi_level_percent": {"Rh 4d": 49, "Ti 3d": 36, "the rest": 15}, "states_at_the_fermi_level_per_eV_per_atom_of_its_element": {"Ti 3d": 0.66, "Rh 4d": 0.61}}, "structure": {"cell": {"a": 3.114, "c": 15.12}, "sites": [["Ti", "4e", 0, 0, 0.3931], ["Rh", "2a", 0, 0, 0], ["Rh", "4e", 0, 0, 0.1876]], "relaxed_in": "r²SCAN", "starting_structure": "a calculated one from the Alexandria database"}, "ground_state": {"method": "r²SCAN", "program": "our DFT code", "energy_above_hull_meV_per_atom": 81, "magnetic_order": "none"}, "notes_on_the_results": {"notes": ["Within 1.5 eV of the Fermi level the density of states, per eV and atom and averaged over about 0.1 eV, is highest (1.53) at +0.80 eV. Within 1.5 eV of the Fermi level it is lowest (0.47) at −0.55 eV."]}, "run_times": {"this_property": ["Our DFT code, r²SCAN single point with density of states (5 atoms, 12×12×12 k-mesh, 21×21×21 k-mesh for the density of states): 12 s on 16 vCPUs (AMD EPYC)."]}}